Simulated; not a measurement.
{"property": "adsorption energy", "adsorbate": "NO", "adsorbate_name": "nitric oxide", "adsorbate_formula": "NO", "surface": "bare amorphous InGaZnO₄", "series": ["Adsorption of light diatomic gases on bare amorphous InGaZnO₄, changing the molecule"], "definition": "The energy of the slab with one adsorbate, less those of the relaxed clean slab and the free adsorbate, so that a negative one means binding. It has no zero-point, thermal or spin–orbit term.", "method": "Plane-wave PAW DFT, with a dipole correction and Gaussian smearing of 0.01 eV, extrapolated to none. r²SCAN+rVV10 relaxed the slabs at a cutoff of 570 eV with the Γ point. rev-vdW-DF2, RPBE-D3, HSE06-D3 and ωB97M-V are self-consistent single points on those structures, at 510 eV (570 for ωB97M-V). D3 is the dftd3 library's, with zero damping for RPBE and Becke–Johnson damping for HSE06. The free adsorbate is in a box, at Γ. The DFT code's cutoffs are the middle of a smooth edge, and its single points have its search for lower electronic states. Its runs with the adsorbate are spin-polarised, with the total moment held.", "slab": "The slab was cut from a glass that the learned potential PET-MAD-S 1.6 quenched from the melt, and that r²SCAN+rVV10 relaxed to zero stress. Its lower part is held, and carries three split water molecules. That potential placed the water, and annealed the slab, and r²SCAN+rVV10 then chose among several forms. Its cell has 51 O, 12 Zn, 12 In, 12 Ga and 6 H, and one adsorbate on one side, which is 0.86 per nm².", "search": "The learned potential PET-MAD with D3 proposed poses from 80 starts and 24 further moves. DFT took a few steps in 11 trials, and went on to relax 5. The search was for the whole molecule, and didn't look for its reactions, whose products may lie much lower. Starts were put in contact, so a barrier may lie between the gas and a structure here.", "known_errors": "Against 25 measured energies of small molecules on bare MgO, TiO₂ and ZnO, r²SCAN+rVV10 passed our check. It missed them by 0.12 eV on average (20% of their mean), always binding too strongly, and changes between like cases by 0.08 eV (23%). The other methods' errors in the energies were 9% in rev-vdW-DF2, 17% in RPBE-D3, 24% in HSE06-D3 and 19% in ωB97M-V. None of those adsorbates was a radical or a reactive fragment, so this case counts as unchecked. In 76 adsorptions of molecules on silicon and, less often, its oxide and nitride, mostly weak ones, the mean differences from our values corrected to CCSD(T) were 8% (0.05 eV) for r²SCAN+rVV10, 10% for rev-vdW-DF2, 12% for ωB97M-V, 15% for RPBE-D3 and 17% for HSE06-D3. In 70 random cases, two searches that were at least as thorough as this one differed by over 0.05 eV in five (by up to 1.2 eV, or about 50%), and in a sixth only one of them found a minimum with the molecule whole. So a lower structure is missed in a few per cent or more. In 25 cases, 1.3 to 2 times the area moved the energy by 0.02 eV on average (1%), and 0.19 at most. In 27 cases on nine crystalline faces, a slab half as thick again moved it by 0.01 eV on average (1%) and 0.08 at most, but on rutile TiO₂(110) the thickness moved it by up to 0.3 eV (12%). ", "notes": ["This is one patch of 1.2 nm² of one glass, whose sites differ from each other and from other patches'."], "adsorption_energy_eV": {"r²SCAN+rVV10": -0.48, "rev-vdW-DF2": -0.3, "RPBE-D3": 0.02, "HSE06-D3": -0.33, "ωB97M-V": -0.27}, "agreement": "The functionals disagree on the sign, which is negative only in r²SCAN+rVV10, rev-vdW-DF2, HSE06-D3 and ωB97M-V. They span 0.50 eV, or 104% of r²SCAN+rVV10's value.", "in_r²SCAN+rVV10": {"geometry": {"about": "A bond here is a distance within 0.4 Å of the sum of two covalent radii, or 0.3 Å with H.", "binding": "Its N is bonded to 1 Ga and 1 O of the surface; its O is bonded to 1 In and 1 Zn of the surface. Within the slab 1 Ga–O bond opened.", "bonds_to_the_surface": {"adsorbate N to surface O (which had bonds to 1 Ga and 2 In)": {"ang": [1.35], "bond_index_ICOBI": [1.15]}, "adsorbate N to surface Ga (which had bonds to 4 O)": {"ang": [2.03], "bond_index_ICOBI": [0.43]}, "adsorbate O to surface In (which had bonds to 4 O)": {"ang": [2.19], "bond_index_ICOBI": [0.35]}, "adsorbate O to surface Zn (which had bonds to 3 O)": {"ang": [2.08], "bond_index_ICOBI": [0.12]}}, "height_of_its_lowest_O_over_the_outermost_O_ang": -3.01, "its_most_changed_bonds_free_and_adsorbed_ang": {"N–O": [[1.146, 1.323]]}, "largest_move_in_the_slab_but_for_H_ang": {"Ga": 0.7}, "shortest_distance_to_its_periodic_images_ang": 9.63}, "parts_of_the_energy_eV": {"straining_the_slab": 2.09, "straining_the_adsorbate": 1.09, "joining_the_two_in_those_shapes": -3.66}, "rVV10's_term_within_the_whole_eV": -0.19, "bader_charges_e": {"net_on_the_adsorbate's_atoms": -0.6, "at_its_closest_bonds_before_and_after": {"surface O (which had bonds to 1 Ga and 2 In)": [-1.31, -0.79], "adsorbate N": [0.45, 0.12], "surface Ga (which had bonds to 4 O)": [1.9, 1.88], "surface In (which had bonds to 4 O)": [1.92, 1.95]}}, "dipole_of_the_free_adsorbate_debye": 0.18, "shift_of_the_vacuum_level_on_adsorption_eV": -0.21, "moments_muB": {"free_adsorbate": 1.0, "clean_slab": 0.0, "slab_with_the_adsorbate": 1.0, "of_which_on_the_adsorbate_by_hirshfeld": 0.75}, "vibrations": {"about": "Harmonic and unscaled. The slab is fixed but for atoms bonded to the adsorbate (unless 6.5 or more times as heavy as their partner), so some modes are partly the slab's. The zero-point change is with all of it fixed. The adsorbed list has only modes with over 12% of their kinetic energy on the adsorbate. Modes against the surface are rough, and those under 100 cm⁻¹ aren't listed.", "free_per_cm": [1957], "adsorbed_per_cm": [1203, 1056, 807, 416, 410, 356, 339, 261, 206, 176, 159, 151, 124], "change_of_zero_point_energy_on_adsorption_eV": 0.1}, "other_relaxed_structures": [{"binding": "Its N is near enough to the surface's Zn for a long or partial bond.", "closest_bonds": ["adsorbate N to surface Zn (which had bonds to 3 O), 2.48 Å"], "energy_from_the_same_zero_eV": -0.43}, {"binding": "Its N is bonded to 1 Ga and 1 O of the surface; its O is bonded to 1 Zn of the surface. Within the slab 1 Ga–O bond opened.", "closest_bonds": ["adsorbate N to surface O (which had bonds to 2 Ga), 1.37 Å", "adsorbate N to surface Ga (which had bonds to 4 O), 1.97 Å"], "energy_from_the_same_zero_eV": -0.36}], "structure": {"about": "In Å, from the slab's nearest atom, with z along the outward normal.", "cell_ang": [[10.829, 0.0, 0.0], [0.318, 10.751, 0.0], [0.0, 0.0, 28.0]], "adsorbate": ["N -0.69 1.05 0.49", "O -0.11 2.18 0.10"], "nearest_atoms_of_the_slab": ["O 0.00 0.00 0.00", "Ga -1.58 0.91 2.30", "Zn -0.48 3.76 1.40", "In 1.36 1.32 -1.27", "O -1.78 2.75 2.42", "O -1.53 1.34 -2.29", "O 1.28 4.51 1.28", "O -0.65 -0.33 3.11", "O -3.39 0.76 1.75", "O 2.17 3.22 -1.54", "In 0.66 -1.24 1.89", "O -2.96 -0.67 -1.03", "O -0.52 4.29 -2.50", "In -1.33 -2.08 -0.79", "O -1.37 5.37 0.44", "Zn 2.70 4.32 0.00", "Ga -3.76 -0.74 0.68", "Ga -3.58 2.69 1.83", "Ga -3.27 0.86 -2.01", "Ga -1.74 5.10 -1.38", "O 1.07 1.02 -3.26", "O -2.63 -2.18 1.00", "O 3.17 0.43 -0.82", "O -3.70 3.62 0.21", "O 0.10 -2.76 0.67"]}}, "orbital_levels_from_the_vacuum_eV": {"about": "A thin slab's edges differ from a thick crystal's, and may be those of either face. An empty level within 1.2 eV of the vacuum is left out.", "r²SCAN+rVV10": {"clean_slab_over_the_whole_zone": {"highest_filled": -7.22, "lowest_empty": -5.28}, "free_adsorbate": {"highest_filled": -4.91, "lowest_empty": -3.91}, "with_the_adsorbate_on_the_mesh": {"highest_filled": -6.26, "lowest_empty": -5.01, "shares_of_those_on_the_adsorbate": [0.65, 0.01]}}, "HSE06": {"clean_slab_over_the_whole_zone": {"highest_filled": -8.01, "lowest_empty": -4.99}, "free_adsorbate": {"highest_filled": -5.95, "lowest_empty": -3.13}, "with_the_adsorbate_on_the_mesh": {"highest_filled": -7.1, "lowest_empty": -4.69, "shares_of_those_on_the_adsorbate": [0.64, 0.01]}}}, "runs_below": "They are those on the slab with its adsorbate, and any that ran out of memory. The references' had like inputs, and are left out with their warnings. The first steps were stopped after six on purpose, which the DFT code can call a failure.", "run_times": ["search for poses with the learned potential PET-MAD-S 1.6.0 and D3 (95 atoms): 703 s on 16 vCPUs (AMD EPYC).", "r²SCAN+rVV10 first steps from several poses in the DFT code, 3 runs (95 atoms): 781 to 801 s each on 8 vCPUs (AMD EPYC, Intel Xeon).", "r²SCAN+rVV10 relaxation, 4 runs (95 atoms): 122 to 721 s each on 8 vCPUs (Intel Xeon).", "r²SCAN+rVV10 forces at displaced structures, for vibrations, in the DFT code (95 atoms): 3,139 s on 8 vCPUs (Intel Xeon).", "r²SCAN+rVV10 single point, 3 runs (95 atoms): 217 to 296 s each on 8 vCPUs (AMD EPYC, Intel Xeon).", "rev-vdW-DF2 and RPBE single points (95 atoms): 152 s on 8 vCPUs (Intel Xeon).", "HSE06 single point (95 atoms): 531 s on 8 vCPUs (AMD EPYC).", "run in the DFT code that needed more memory: 399 s on 8 vCPUs (AMD EPYC).", "ωB97M-V single point (95 atoms): 1,865 s on 16 vCPUs (Intel Xeon)."]}